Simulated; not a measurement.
{"formula": "PrScO3", "space_group": "Pnma", "property": "the electronic and static permittivities, Born charges and optical vibrations at Γ", "method": {"name": "the dielectric response, starting from the crystal as relaxed in B3LYP", "program": "our DFT code", "run_in": "B3LYP", "by_quantity": ["birefringence: B3LYP, of the electrons alone, at long wavelengths; in size", "refractive index: B3LYP, of the electrons alone, at long wavelengths"], "in_general": "Perturbation theory gives the electronic permittivity and, except in most magnets, the Born charges. Where it can't take the ground state's functional, another stands in. Harmonic vibrations give the ions' part. Against measurements, r²SCAN's electronic permittivity was typically 5% off (HSE06's 2%), at worst 31% high or 66% low, and the top frequency 3%. Across 120 crystals, r²SCAN's static permittivity was typically 4% off below 20, and 21% above. Our DFT code gives the electrons' response and force constants. A repeat uses VASP. Our own scripts take slopes where runs give only forces or Berry phases, impose symmetry and sum rules, find the modes, and apply Gonze and Lee's formulas.", "caveats": ["Our DFT code calculated the response to a field and the vibrations at Γ by perturbation theory in B3LYP, for the relaxed crystal. The force constants come from a coarser k-mesh than usual, and are corrected by the change that r²SCAN shows between the two. The field's k-mesh was a little too coarse. So the response is corrected by two thirds of the change that r²SCAN shows from that mesh to a converged one, since HSE06's electronic permittivity changed by about that share in our tests.", "Our PAW files hold the 4f electrons of Pr in the core, as those of a trivalent ion, so its 4f moments and levels are left out unless a method treats that shell by name."]}, "structure": {"cell": {"a": 5.858, "b": 8.119, "c": 5.652}, "sites": [["Pr", "4c", 0.054, 0.25, 0.4854], ["Sc", "4a", 0, 0, 0], ["O", "4c", 0.4617, 0.25, 0.6045], ["O", "8d", 0.2021, 0.5555, 0.7016]], "relaxed_in": "B3LYP", "starting_structure": "a measured one from the Crystallography Open Database"}, "values": {"electronic_permittivity": 4.26, "static_permittivity": 24.7, "refractive_index": 2.063, "birefringence": 0.047, "lowest_optical_vibration_at_Γ_in_cm⁻¹": 90, "highest_vibration_at_Γ_without_the_longitudinal_shift_in_cm⁻¹": 656, "highest_vibration_at_Γ_with_the_longitudinal_shift_in_cm⁻¹": 656}, "notes_on_the_results": {"notes": ["Our DFT code calculated the response to a field and the vibrations at Γ by perturbation theory in B3LYP, for the relaxed crystal. The force constants come from a coarser k-mesh than usual, and are corrected by the change that r²SCAN shows between the two. The field's k-mesh was a little too coarse. So the response is corrected by two thirds of the change that r²SCAN shows from that mesh to a converged one, since HSE06's electronic permittivity changed by about that share in our tests. Uncorrected, its mean is 4.23.", "Electronic permittivity ε∞, with the ions held: 4.29 along a, 4.14 along b and 4.34 along c, with a mean of 4.26. Well below the gap and above the vibrations, the mean gives a refractive index of 2.063, and the birefringence is 0.047.", "Born charges in e, as means over directions: Pr +3.95, Sc +3.93, O1 −2.64 (principal values −3.10, −2.82 and −2.00), O2 −2.62 (principal values −3.24, −2.44 and −2.18).", "Static permittivity, with the ions free and the cell held: 22.5 along a, 25.7 along b and 26.0 along c, with a mean of 24.7. Of the 20.5 that the ions add to the mean, 3.92 comes from the vibration at 144 cm⁻¹ (kinetic energy 64% O, 24% Pr and 12% Sc), 3.70 from that at 167 cm⁻¹ (53% O, 31% Pr and 15% Sc) and 2.26 from that at 191 cm⁻¹ (40% O, 37% Pr and 23% Sc). The lowest vibration that adds 0.1 or more is at 105 cm⁻¹ (82% Pr and 14% Sc), and adds 0.17. The polar vibrations' mean frequency, weighted by what each adds and taken over inverse squares, is 198 cm⁻¹.", "Optical vibrations at Γ, without the longitudinal shift, run from 90 to 656 cm⁻¹, and number 57. The lowest one's kinetic energy is 84% Pr and 11% O, and the highest one's 100% O. With the field that a long polar wave brings, the polar vibrations reach 649 cm⁻¹ at most, so the highest frequency is still the 656 of one that isn't polar."]}, "run_times": {"this_calculation": ["Our DFT code, B3LYP DFPT Γ-point phonons with their ground state (20 atoms, 18 k-points): 14 min on 16 vCPUs (AMD EPYC).", "Our DFT code, r²SCAN DFPT Γ-point phonons with their ground state, 2 runs (20 atoms): 66 s (18 k-points) and 2.2 min (36 k-points) on 16 vCPUs (AMD EPYC).", "Our DFT code, B3LYP single point (20 atoms, 12 k-points): 22 s on 16 vCPUs (AMD EPYC).", "Our DFT code, B3LYP DFPT permittivity and Born charges with their ground state (20 atoms, 12 k-points): 4.8 min on 16 vCPUs (AMD EPYC).", "Our DFT code, r²SCAN DFPT permittivity and Born charges with their ground state (20 atoms, 12 k-points): 3.4 min on 4 vCPUs (Intel Xeon).", "Our DFT code, r²SCAN DFPT permittivity and Born charges with their ground state (20 atoms, 36 k-points, 144-point k-mesh for the field's response in a reduced basis): 2.3 min on 16 vCPUs (Intel Xeon).", "Together these used 6.8 vCPU-hours."]}}